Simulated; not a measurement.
{"formula": "Sr2AgZn", "space_group": "P4/mmm", "property": "relaxed structure and formation energy", "method": {"name": "r²SCAN", "program": "dft", "known_error": "On alloys and other crystals with few anions or none in our tests, it missed measured formation enthalpies by 0.05 eV per atom and volumes by 1.5% on average. Its competing phases and elements may have used any of our builds. Put on one zero, their energies agreed within 0.13 meV per atom in nine of ten, but about one magnetic run in fifty ended in another state."}, "notes": ["A learned potential took the relaxation's first steps, and DFT finished it. No distortion of lower symmetry was looked for, except any that an order of spins or orbitals brings, so the crystal may be unstable against one.", "The hull is built from a list of measured and predicted phases of these elements, in the same method. Most of those were relaxed by a learned potential and then loosely by DFT, which in a few left the potential's cell as it was.", "In our tests the cohesive energies of 22 transition metals missed by 0.4 eV per atom on average, and a compound carries its elements' errors in proportion.", "The states at the Fermi level are averaged over about 0.1 eV.", "The formation energy is relative to fcc Sr (ferromagnetic in r²SCAN, unlike the real metal; the moments lower that metal by about 8 meV per Sr atom), fcc Ag and hcp Zn."], "values": {"formation_energy_eV_per_atom": -0.19, "energy_above_hull_meV_per_atom": 54, "cohesive_energy_eV_per_atom": 2.17, "band_gap_eV": 0.0, "states_at_fermi_level_per_eV_per_atom": 0.81, "unenhanced_sommerfeld_coefficient_mJ_per_K2_per_mol_of_atoms": 1.92, "density_g_per_cm3": 4.91, "volume_Å3_per_atom": 29.47, "magnetic_order": "none", "dimensions_of_bonding": 3, "is_polar": false, "nearest_neighbours_Å": {"Sr–Zn": 3.36, "Sr–Ag": 3.38}, "neighbours": {"Sr": "4 Zn at 3.36 Å, 4 Ag at 3.38 Å and 6 Sr (1 at 3.84, 4 at 3.89 and 1 at 3.94 Å)", "Ag": "8 Sr at 3.38 Å", "Zn": "8 Sr at 3.36 Å [cube]"}, "shortest_distances_of_other_pairs_Å": {"Ag–Ag": 3.89, "Zn–Zn": 3.89, "Ag–Zn": 3.89}, "lowest_mixture_of_other_formulas": [{"formula": "SrZn", "space_group": "Pnma", "share_of_atoms": 0.5, "formation_energy_eV_per_atom": -0.201, "structure_is_from": "the Materials Project"}, {"formula": "SrAg", "space_group": "Pnma", "share_of_atoms": 0.5, "formation_energy_eV_per_atom": -0.289, "structure_is_from": "the Materials Project"}], "energy_above_that_mixture_meV_per_atom": 54}, "structure": {"cell": {"a": 3.891, "c": 7.784}, "sites": [["Sr", "2g", 0, 0, 0.2531], ["Ag", "1c", 0.5, 0.5, 0], ["Zn", "1d", 0.5, 0.5, 0.5]], "relaxed_in": "r²SCAN", "before_relaxation": {"source": "a calculated one from the Alexandria database", "space_group": "P4/mmm", "cell": {"a": 3.911, "c": 7.875}, "sites": [["Sr", "2g", 0, 0, 0.253], ["Ag", "1c", 0.5, 0.5, 0], ["Zn", "1d", 0.5, 0.5, 0.5]]}}, "notes_on_the_results": {"notes": ["Another structure of this formula, one from OQMD in space group Amm2, lies 50 meV per atom below the crystal. That structure has a formation energy of −0.241 eV per atom and 31.6 Å³ per atom, and is listed with 4 atoms in its primitive cell. On its own mesh of k-points, that structure's gap is zero in r²SCAN.", "No lower state came from starting with parallel or opposed spins. The first, coarse run had moments, which died in the relaxation."]}, "run_times": {"relaxation_and_ground_state": ["The learned potential PET-MAD, first guess at the structure, which DFT may not use (4 atoms): 10 s on 4 vCPUs (AMD EPYC).", "r²SCAN single point, 11 runs: from 3 s (4 atoms, 294 k-points, light settings) to 21 s (8 atoms, 150 k-points, spin-polarised, light settings) on 4 vCPUs, summing to 1.9 min.", "r²SCAN relaxation, 2 runs (4 atoms, 384 k-points, spin-polarised, 4 steps): 28 to 42 s each on 4 vCPUs (Intel Xeon).", "r²SCAN relaxation (4 atoms, 1,728 k-points, 4 steps): 17 s on 16 vCPUs (Intel Xeon).", "r²SCAN single point with band energies (4 atoms, 384 k-points, bands at 175 k-points): 5 s on 4 vCPUs (AMD EPYC).", "Together these used 18 vCPU-minutes."]}}